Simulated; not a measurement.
{"formula": "Ba3CaSi2", "space_group": "Ibam", "property": "point defect", "of": {"defect": "P on Si's site"}, "method": {"name": "HSE06 supercell at one k-point, with the atoms held where r²SCAN left them after a search in PBEsol, and corrected for its size", "program": "VASP 6.6.1, with our DFT code for the band gap and the permittivities, and pydefect 0.10.1 for the correction"}, "notes": ["Only the nearest neighbours are listed, so longer bonds may be left out.", "A shallow level's depth isn't the hybrid's own, since the model takes its mass and permittivity from the study in r²SCAN."], "caution": "Some of these results are doubtful; see the notes after them.", "values": {"host_band_gap_eV": 0.34, "stable_charges": [1, 0], "further_charges_may_be_stable": true, "transition_levels": [{"charges": "+1/0", "above_valence_band_eV": 0.34, "below_conduction_band_eV": 0.0, "kind": "shallow donor"}]}, "structure": {"cell": {"a": 7.693, "b": 16.066, "c": 7.276}, "sites": [["Ba", "4a", 0, 0, 0.25], ["Ba", "8j", 0.204, 0.313, 0], ["Ca", "4b", 0.5, 0, 0.25], ["Si", "8j", 0.2225, 0.6131, 0]], "relaxed_in": "r²SCAN", "starting_structure": "a calculated one from the Alexandria database"}, "ground_state": {"method": "r²SCAN", "program": "our DFT code", "energy_above_hull_meV_per_atom": 44, "magnetic_order": "none"}, "notes_on_the_results": {"notes": ["Charges from +1 to −1 were calculated, in a supercell of 48 atoms whose images lie 10.6 Å apart. There, at one mean-value k-point, away from Γ, VASP relaxed ten defect structures with PBEsol, and then, with r²SCAN, the best at each charge that the defect held. A relaxation stops, often at its first step in the second functional, once it is predicted to gain under 4 meV more in the first or 8 meV in the second, and that gain is counted. One that runs out of steps may have up to 50 meV left. The size correction (after Kumagai and Oba) uses a static permittivity of 21 to 63 by axis, from our DFT code's perturbation theory with r²SCAN. That functional gives this crystal a direct gap of only 0.15 eV, so the permittivity is a rough one, from a coarse k-mesh that avoids the points of high symmetry.", "VASP then ran HSE06 on two of the defect's structures and on the perfect cell, with the atoms held. Those are the states that were stable in r²SCAN or might become so, and the hybrid hasn't tested any other charge. The valence-band top is the perfect cell's highest level, moved by r²SCAN's step from its k-point to the true top, and the gap of 0.3 eV is HSE06's by our DFT code.", "As the Fermi level rises through the gap, the defect's charge goes from +1 to 0. (+1/0) is shallow: no deeper state of its electron was found, and a hydrogen-like model with a calculated band mass of 0.19 free-electron masses binds it by under 0.01 eV. No negative state was found to be stable in the gap.", "Counting from the valence-band top, the study from r²SCAN's energies, in the same gap, has (+1/0) shallow, under 0.01 eV from the conduction-band bottom by a hydrogen-like model.", "At a charge of +1, it has 2 Ca at 2.99 Å and 6 Ba at 3.27 to 3.93 Å, where Si had 2 Ca at 3.09 Å and 6 Ba at 3.26 to 3.83 Å.", "At a charge of −1 the extra electrons spread widely from each of the search's usual starting structures that settled in PBEsol, whose conduction band lies too low. So four distorted starting structures were relaxed again at a k-point where that band lies 0.16 eV higher. None gave a settled structure with those electrons localised in the gap. A DX centre isn't ruled out.", "The remaining notes are on the crystal's structure and ground state.", "In r²SCAN, a gap as narrow as this crystal's is often half the real one, or less."], "on_the_method": {"known_error": "Twenty donors' levels were 0.13 eV from measured ones on average, but the eight deeper than 0.1 eV were 0.3 off and the worst 1.2."}}, "run_times": {"this_property": ["Our DFT code, r²SCAN single point, 2 runs (12 atoms): 5 s (24 k-points) and 9 s (96 k-points) on 4 vCPUs (AMD EPYC).", "Our DFT code, HSE06 single point with band energies, 3 runs (12 atoms, 32 k-points): from 2.4 min to 3.3 min (both of those: bands at 4 k-points) on 16 vCPUs, summing to 8.3 min.", "Our DFT code, r²SCAN single point with band energies (12 atoms, 48 k-points, bands at 4 k-points): 17 s on 4 vCPUs (Intel Xeon).", "Our DFT code, r²SCAN DFPT permittivity and Born charges with their ground state (12 atoms, 16 k-points): 2.3 min on 16 vCPUs (AMD EPYC).", "Our DFT code, r²SCAN DFPT Γ-point phonons with their ground state (12 atoms, 16 k-points): 9.3 min on 16 vCPUs (Intel Xeon).", "pydefect, finite-size charge corrections, 11 runs: 2 to 3 s each on 4 vCPUs (AMD EPYC), summing to 24 s.", "Its runs, timed or not, include those on the perfect crystal, and the semilocal search for the defect's structures."]}}